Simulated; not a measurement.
{"formula": "Ac2MgRhO6", "space_group": "P2_1/c", "property": "orbital make-up of the electronic states", "method": {"name": "r²SCAN, with Löwdin's projections of the states", "program": "our DFT code", "known_error": "In our tests on 61 crystals, our DFT code and VASP agreed within 0.05 eV on a centre and 1 point on a share nine times in ten, but another choice of orbitals often changes a share by 10 to 60% of itself, and typically moves a centre by 0.1 eV, or by 0.3 for an early metal's d and 0.7 for a metal's p."}, "notes": ["Our DFT code projects the states on free atoms' orbitals, made orthogonal by Löwdin's method, and our own script averages over energy, so counts and shares are approximate.", "A shell's centre is the mean energy of the middle 80% of its filled states, over all its element's atoms, and its marks are the means around their 10% and 90% points. Its count includes its share of the bonds, so a formally empty shell has one too.", "What a shell has below the lowest energy that is counted, as in the 2s bands of N, O and F, is left out, so its count can be short.", "Energies are from the Fermi level, and states are counted down to −12 eV. A shell may have gaps between its marks, so its centre is a mean and needn't be a level. Weight in a distant band can pull a mark far out, and the centre too.", "Densities of states are of both spins, and are converged to about 5%, except beside narrow peaks and in dips. Those at the Fermi level are averaged over about 0.1 eV, so beside a steep edge they take in its tail.", "The rest of the states lies in shells that aren't named, such as most elements' outer s, or in no orbital, as between the atoms. Most metals' empty p shells aren't projected on, so their neighbours' counts and shares take in part of that weight.", "The d shell of Ac is wide enough to take in part of the neighbours' states, so its weight in the filled states and at the Fermi level can be too high.", "The f shell of Ac is empty in the free atom, so its count is mixed in from other states, and its weight in the filled states and at the Fermi level depends much on the projection.", "The values leave out spin–orbit coupling.", "The remaining notes are on the crystal's structure and ground state.", "Without a U, r²SCAN can turn an insulating oxide or halide with moments into a metal.", "The magnetic orders were compared without spin–orbit coupling, which is strong on Rh, and can change which is lowest.", "r²SCAN can give a metal moments that are too large, or that the real one lacks, and can choose the wrong order."], "values": {"filled_shells": {"Rh 4d": {"electrons_per_atom": 6.9, "centre_eV": -3.49, "lower_mark_eV": -6.0, "upper_mark_eV": -0.3}, "Ac 6d": {"electrons_per_atom": 1.1, "centre_eV": -3.62, "lower_mark_eV": -5.6, "upper_mark_eV": -1.4}, "Ac 5f": {"electrons_per_atom": 0.4, "centre_eV": -3.27, "lower_mark_eV": -5.6, "upper_mark_eV": -1.4}, "O 2p": {"electrons_per_atom": 4.9, "centre_eV": -3.21, "lower_mark_eV": -5.5, "upper_mark_eV": -1.4}}, "states_at_the_fermi_level_per_eV_per_atom": 0.17, "mean_states_per_eV_per_atom_in_ranges_from_the_fermi_level": {"−1.5 to 0 eV": 0.35, "−0.3 to 0 eV": 0.34, "0 to 0.3 eV": 0.32, "0 to 1.5 eV": 0.067}, "shares_at_the_fermi_level_percent": {"Rh 4d": 55, "O 2p": 39, "Ac 6d": 3, "Ac 5f": 1, "the rest": 2}, "states_at_the_fermi_level_per_eV_per_atom_of_its_element": {"Rh 4d": 0.92, "Ac 6d": 0.029, "Ac 5f": 0.011, "O 2p": 0.11}}, "structure": {"cell": {"a": 5.72, "b": 5.638, "c": 9.767, "beta": 125.91}, "sites": [["Mg", "2a", 0, 0, 0], ["Rh", "2d", 0.5, 0, 0.5], ["Ac", "4e", 0.253, 0.0059, 0.75], ["O", "4e", 0.1976, 0.0009, 0.2538], ["O", "4e", 0.2753, 0.7419, 0.0324], ["O", "4e", 0.2907, 0.2479, 0.0292]], "relaxed_in": "r²SCAN", "starting_structure": "a calculated one from the Alexandria database"}, "ground_state": {"method": "r²SCAN", "program": "our DFT code", "energy_above_hull_meV_per_atom": 0, "magnetic_order": "ferromagnetic"}, "notes_on_the_results": {"notes": ["Within 1.5 eV of the Fermi level the density of states, per eV and atom and averaged over about 0.1 eV, is highest (0.80) at −0.45 eV. It stays above half of that from −0.68 to −0.18 eV. Within 1.5 eV of the Fermi level it is lowest (0.000) at +1.25 eV."]}, "run_times": {"this_property": ["Our DFT code, r²SCAN single point with density of states (20 atoms, 210 k-points, 1,296-point k-mesh for the density of states, spin-polarised): 4.1 min on 16 vCPUs (Intel Xeon)."]}}